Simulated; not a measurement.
{"formula": "Cu2MnAsO6", "space_group": "P1", "property": "relaxed structure and formation energy", "method": {"name": "r²SCAN+U (U = 1.7 eV on Mn)", "program": "dft", "known_error": "On oxides and halides with a U in our tests, it missed measured formation enthalpies by 0.03 eV per atom and volumes by 1% on average. Its competing phases and elements may have used any of our builds. Put on one zero, their energies agreed within 0.13 meV per atom in nine of ten, but about one magnetic run in fifty ended in another state."}, "notes": ["A learned potential took the relaxation's first steps, and DFT finished it. No distortion of lower symmetry was looked for, except any that an order of spins or orbitals brings, so the crystal may be unstable against one.", "The hull is built from a list of measured and predicted phases of these elements, in the same method. Most of those were relaxed by a learned potential and then loosely by DFT, which in a few left the potential's cell as it was.", "The energies of the metals with a U, and of O₂, F₂ and Cl₂, each have a shift that is fitted to measured formation enthalpies.", "A label such as Cu1 counts that element's sites, in the structure's order.", "The formation energy is relative to fcc Cu, Mn's fitted energy, black As (not its usual form) and O₂'s fitted energy.", "Our list of phases has no other structure of this formula, so none was compared.", "r²SCAN binds monovalent Cu in oxides too weakly against divalent Cu and the metal, by about 0.1 eV for each Cu atom in our test against measurement. So it makes Cu₂O unstable against CuO and Cu, though the real one is stable.", "r²SCAN+U can choose the wrong magnetic order, or give one to a crystal that really has none."], "caution": "Some of these results are doubtful; see the notes after them.", "structure": {"cell": {"a": 4.939, "b": 5.016, "c": 5.296, "alpha": 64.5, "beta": 89.02, "gamma": 61.42}, "sites": [["Cu", "1a", 0, 0, 0], ["Cu", "1a", 0.4883, 0.0302, 0.4596], ["Mn", "1a", 0.266, 0.4667, 0.8467], ["As", "1a", 0.799, 0.4077, 0.4011], ["O", "1a", 0.0696, 0.2311, 0.1973], ["O", "1a", 0.1747, 0.2183, 0.6723], ["O", "1a", 0.455, 0.4843, 0.2033], ["O", "1a", 0.5794, 0.5606, 0.6419], ["O", "1a", 0.7366, 0.8407, 0.2111], ["O", "1a", 0.8591, 0.9669, 0.6662]], "relaxed_in": "r²SCAN+U (U = 1.7 eV on Mn)", "before_relaxation": {"source": "a calculated one from the Alexandria database", "space_group": "R3", "cell": {"a": 5.078, "c": 14.015}, "sites": [["Cu", "3a", 0, 0, 0], ["Cu", "3a", 0, 0, 0.4868], ["Mn", "3a", 0, 0, 0.2025], ["As", "3a", 0, 0, 0.6864], ["O", "9b", 0.0047, 0.363, 0.4194], ["O", "9b", 0.0225, 0.7247, 0.5985]]}}, "values": {"formation_energy_eV_per_atom": -1.254, "energy_above_hull_meV_per_atom": 99, "band_gap_eV": 0.14, "gap_is_direct": false, "least_direct_gap_eV": 0.38, "density_g_per_cm3": 5.8, "volume_Å3_per_atom": 10.1, "magnetic_order": "ferrimagnetic", "kind_of_order_is_decided_in_this_method": true, "net_moment_μB_per_formula_unit": 4.0, "dimensions_of_bonding": 3, "is_polar": true, "nearest_neighbours_Å": {"As–O": 1.79, "Cu–O": 1.93, "Mn–O": 2.0}, "neighbours": {"Cu1": "6 O at 1.94 to 2.40 Å and 1 Mn at 2.83 Å [CuO₆ octahedron, uneven bonds, angles 70 to 103°]", "Cu2": "6 O at 1.93 to 2.03 Å [CuO₆ octahedron, angles 77 to 101°]", "Mn": "6 O (5 at 2.00 to 2.22 and 1 at 2.63 Å) and 2 Cu at 2.83 and 2.87 Å [MnO₆ octahedron, uneven bonds, angles 71 to 105°]", "As": "6 O at 1.79 to 1.91 Å [AsO₆ octahedron, angles 79 to 99°]", "O1, O2, O3 and O6": "1 As at 1.79 to 1.91 Å, 2 Cu at 1.97 to 2.24 Å and 1 Mn at 2.04 to 2.22 Å", "O4": "1 As at 1.84 Å, 2 Cu at 1.93 and 2.40 Å and 1 Mn at 2.00 Å", "O5": "1 As at 1.82 Å, 2 Cu at 1.94 and 2.01 Å and 1 Mn at 2.63 Å"}, "shortest_distances_of_other_pairs_Å": {"Cu–Cu": 3.47}, "lowest_mixture_of_other_formulas": [{"formula": "MnAsO4", "space_group": "P2_1/c", "share_of_atoms": 0.6, "formation_energy_eV_per_atom": -1.692, "structure_is_from": "the Materials Project"}, {"formula": "CuO", "space_group": "C2/c", "share_of_atoms": 0.4, "formation_energy_eV_per_atom": -0.845, "structure_is_from": "the Materials Project"}], "energy_above_that_mixture_meV_per_atom": 99}, "notes_on_the_results": {"notes": ["The crystal's relaxation began in space group R3 with 10 atoms in the primitive cell, and didn't keep that symmetry.", "Through its 6 O, Cu1 shares a face with 1 As, edges with 3 Mn, and corners with 6 Cu (Cu–O–Cu 123 to 142°) and 3 As. Through its 6 O, Cu2 shares a face with 1 Mn, edges with 3 As, and corners with 6 Cu (Cu–O–Cu 123 to 142°) and 3 Mn. Through its 6 O, Mn shares a face with 1 Cu, edges with 3 Cu, and corners with 3 Cu and 6 As. Through its 6 O, As shares a face with 1 Cu, edges with 3 Cu, and corners with 3 Cu and 6 Mn.", "Against the structure on which the magnetic orders were first compared, the lowest one's relaxation strains the crystal by up to 5.7% and shifts atoms by up to 0.14 Å.", "Occupations of the d shells' natural orbitals, out of 1 for each spin, with U = 1.7 eV on Mn: Mn, majority 0.99 × 3, 0.97, 0.92 and minority 0.11, 0.08, 0.04 × 2, 0.03.", "The electrons with a U may settle in several states, and this is the lowest that a search found in this cell.", "The band gap is indirect, from Γ to a point near k = (−0.12, 0.33, 0.51). Both edges of the gap belong to the majority spin. The least direct gap within one spin lies at a point near k = (−0.14, 0.27, 0.47). Here k is in the reciprocal axes of the conventional cell.", "The crystal has moments on Cu, which has no U, and in our tests on such compounds so narrow a gap in r²SCAN+U was typically a seventh of HSE06's."]}, "run_times": {"relaxation_and_ground_state": ["The learned potential PET-OMat, first guess at the structure, which DFT may not use (10 atoms): 11 s on 4 vCPUs (AMD EPYC).", "r²SCAN+U single point, 13 runs (spin-polarised): from 13 s (10 atoms, 98 k-points) to 32 s (10 atoms, 100 k-points) on 4 vCPUs (AMD EPYC), summing to 4.9 min.", "r²SCAN+U single point, 52 runs (spin-polarised): from 8 s (10 atoms, 180 k-points, light settings) to 99 s (20 atoms, 500 k-points) on 16 vCPUs, summing to 22 min.", "r²SCAN+U search for the lowest filling of the orbitals, 3 runs (spin-polarised, light settings): from 38 s (20 atoms, 18 k-points) to 1.7 min (10 atoms, 3×3×3 k-mesh) on 4 vCPUs (AMD EPYC), summing to 3.1 min.", "r²SCAN+U relaxation, 10 runs (spin-polarised): from 19 s (10 atoms, 180 k-points, 2 steps) to 2.5 min (20 atoms, 200 k-points, 11 steps) on 16 vCPUs (AMD EPYC), summing to 11 min.", "r²SCAN+U single point (20 atoms, 160 k-points, spin-polarised, light settings): 95 s on 16 vCPUs (AMD EPYC).", "r²SCAN+U single point with band energies, 3 runs (10 atoms, 432 k-points, spin-polarised): from 25 s (bands at 38 k-points) to 61 s (bands at 656 k-points) on 16 vCPUs (AMD EPYC), summing to 1.9 min.", "Together these used 10 vCPU-hours."]}}